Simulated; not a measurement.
{"formula": "Ba2Cr2Ti4O13", "space_group": "C2/m", "property": "band gap", "method": {"name": "HSE06, without phonons or spin–orbit coupling", "program": "dft", "known_error": "In our tests on 44 magnetic insulators of 3d metals, HSE06 missed the measured gap, mostly an edge of absorption, by 0.7 eV on average, and was usually too wide."}, "notes": ["Whether the gap is direct is judged in the zone of the magnetic cell, which is twice as large as the crystal's primitive cell and folds its bands.", "Excitations within a partly filled d shell can absorb light far below this gap.", "The remaining notes are on the crystal's structure and ground state.", "r²SCAN+U can choose the wrong magnetic order, or give one to a crystal that really has none."], "structure": {"cell": {"a": 14.934, "b": 3.912, "c": 9.143, "beta": 98.17}, "sites": [["Ba", "4i", 0.4472, 0, 0.228], ["Cr", "4i", 0.2437, 0, 0.7592], ["Ti", "4i", 0.1245, 0, 0.0876], ["Ti", "4i", 0.1665, 0, 0.4364], ["O", "2a", 0, 0, 0], ["O", "4i", 0.0686, 0, 0.3009], ["O", "4i", 0.1297, 0, 0.6176], ["O", "4i", 0.1697, 0, 0.9169], ["O", "4i", 0.2385, 0, 0.2441], ["O", "4i", 0.3009, 0, 0.5715], ["O", "4i", 0.3666, 0, 0.8841]], "relaxed_in": "r²SCAN+U (U = 1 eV on Cr and 1.4 eV on Ti)", "starting_structure": "a calculated one from the Materials Project"}, "values": {"band_gap_eV": 3.63, "gap_type": "indirect, but nearly direct", "least_direct_gap_eV": 3.66, "sizes_of_the_largest_moments_within_atomic_spheres_μB": {"Cr": 2.38}}, "ground_state": {"method": "r²SCAN+U", "program": "dft", "energy_above_hull_meV_per_atom": 1, "band_gap_eV": 2.45, "magnetic_order": "antiferromagnetic"}, "run_times": {"this_property": ["HSE06 single point with band energies (42 atoms, 18 k-points, bands at 7 k-points, spin-polarised): 77 s on 32 vCPUs (AMD EPYC)."]}}